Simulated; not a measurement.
{"formula": "CeZr4S8", "space_group": "R-3m", "property": "magnetic ground state among collinear orders", "method": {"name": "r²SCAN", "program": "dft", "known_error": "On compounds of Ce, Yb and the actinides in our tests, it told rightly whether a magnet has a net moment or is an antiferromagnet in 29 of 41, and gave moments to 30 of 43 that have no magnetic order. Its competing phases and elements may have used any of our builds. Put on one zero, their energies agreed within 0.13 meV per atom in nine of ten, but about one magnetic run in fifty ended in another state."}, "notes": ["The moments are spins alone, and a site's is that within a sphere whose radius is about 0.4 of its atom's shortest bond.", "r²SCAN leaves the 4f electron of trivalent Ce at the Fermi level, which can make an insulator a metal. A partly filled 4f shell has several states in r²SCAN, and a calculation can end in one that is up to 0.1 eV per atom above the lowest.", "r²SCAN can give a metal moments that are too large, or that the real one lacks, and can choose the wrong order.", "The moment on Ce is the spin alone, without the orbital moment, which opposes the spin and is usually larger."], "caution": "Some of these results are doubtful; see the notes after them.", "structure": {"cell": {"a": 7.306, "c": 19.995}, "sites": [["Ce", "3a", 0, 0, 0], ["Zr", "3b", 0, 0, 0.5], ["Zr", "9d", 0.5, 0, 0.5], ["S", "6c", 0, 0, 0.2395], ["S", "18h", 0.1642, 0.8358, 0.5763]], "relaxed_in": "r²SCAN", "starting_structure": "a calculated one from the Alexandria database"}, "values": {"magnetic_order": "antiferromagnetic", "kind_of_order_is_decided_in_this_method": false, "net_moment_μB_per_formula_unit": 0.0, "site_moments_μB": {"Ce": [0.91, -0.91]}, "list_of_orders": [{"order": "the ground state's order (spins opposed in none of the Ce–Ce pairs at 7.31 Å and all at 7.89 Å)", "energy_meV_per_magnetic_atom": -2.5}, {"order": "spins opposed in 2/3 of the Ce–Ce pairs at 7.31 Å and 2/3 at 7.89 Å", "energy_meV_per_magnetic_atom": -2.1}, {"order": "parallel spins", "energy_meV_per_magnetic_atom": 0}, {"order": "spins opposed in 2/3 of the Ce–Ce pairs at 7.31 Å and 1/3 at 7.89 Å", "energy_meV_per_magnetic_atom": 4.6}]}, "ground_state": {"method": "r²SCAN", "program": "dft", "energy_above_hull_meV_per_atom": 15}, "notes_on_the_results": {"notes": ["By their coarse meshes of k-points, the list's energies can be several meV off.", "The magnetic order is undecided, since the lowest states are too close to rank with confidence. One of them has a net moment of 0.9 μB per formula unit, and the values are for another. Spins are parallel out to 7.31 Å, and opposed in all of the Ce–Ce pairs at 7.89 Å and in all at 10.75 Å. The spins form alternating (001) layers, 6.7 Å apart. With its spins parallel, the net moment is 0.90 μB per formula unit, which counts the spin outside the spheres too.", "This is the lowest state found from seven collinear starts. The list's distances and energies, per Ce, are from rougher runs with fewer k-points, on the structure relaxed from parallel spins. With the full k-points, and relaxed only where that promised a gain, this state lies 1.6 meV per Ce below parallel spins. Relaxing this order promised next to no gain, so its structure is the one to which the parallel start relaxed. The list leaves out the state without moments, which lies at +175."]}}